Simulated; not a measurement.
{"formula": "Ta6W", "space_group": "R-3", "property": "orbital make-up of the electronic states", "method": {"name": "r²SCAN, with Löwdin's projections of the states", "program": "our DFT code", "known_error": "In our tests on 61 crystals, our DFT code and VASP agreed within 0.05 eV on a centre and 1 point on a share nine times in ten, but another choice of orbitals often changes a share by 10 to 60% of itself, and typically moves a centre by 0.1 eV, or by 0.3 for an early metal's d and 0.7 for a metal's p."}, "notes": ["Our DFT code projects the states on free atoms' orbitals, made orthogonal by Löwdin's method, and our own script averages over energy, so counts and shares are approximate.", "A shell's centre is the mean energy of the middle 80% of its filled states, over all its element's atoms, and its marks are the means around their 10% and 90% points. Its count includes its share of the bonds, so a formally empty shell has one too.", "Energies are from the Fermi level, and states are counted down to −17 eV. A shell may have gaps between its marks, so its centre is a mean and needn't be a level. Weight in a distant band can pull a mark far out, and the centre too.", "Densities of states are of both spins, and are converged to about 5%, except beside narrow peaks and in dips. Those at the Fermi level are averaged over about 0.1 eV, so beside a steep edge they take in its tail.", "The rest of the states lies in shells that aren't named, such as most elements' outer s, or in no orbital, as between the atoms. Most metals' empty p shells aren't projected on, so their neighbours' counts and shares take in part of that weight.", "These states are calculated without spin–orbit coupling, which would split Ta 5d and W 5d."], "caution": "The crystal's structure or ground state is in some doubt; see the notes after the results.", "structure": {"cell": {"a": 12.265, "c": 2.85}, "sites": [["Ta", "18f", 0.0473, 0.2361, 0.6789], ["W", "3a", 0, 0, 0]], "relaxed_in": "r²SCAN", "starting_structure": "a calculated one from the Alexandria database"}, "values": {"filled_shells": {"Ta 5d": {"electrons_per_atom": 4.0, "centre_eV": -1.8, "lower_mark_eV": -3.9, "upper_mark_eV": -0.3}, "W 5d": {"electrons_per_atom": 5.0, "centre_eV": -2.04, "lower_mark_eV": -4.0, "upper_mark_eV": -0.5}}, "states_at_the_fermi_level_per_eV_per_atom": 1.04, "mean_states_per_eV_per_atom_in_ranges_from_the_fermi_level": {"−1.5 to 0 eV": 1.37, "−0.3 to 0 eV": 1.25, "0 to 0.3 eV": 0.92, "0 to 1.5 eV": 0.53}, "shares_at_the_fermi_level_percent": {"Ta 5d": 76, "W 5d": 8, "the rest": 16}, "states_at_the_fermi_level_per_eV_per_atom_of_its_element": {"Ta 5d": 0.92, "W 5d": 0.57}}, "ground_state": {"method": "r²SCAN", "program": "our DFT code", "energy_above_hull_meV_per_atom": 20, "magnetic_order": "none"}, "notes_on_the_results": {"notes": ["Within 1.5 eV of the Fermi level the density of states, per eV and atom and averaged over about 0.1 eV, is highest (1.69) at −0.45 eV. It stays above half of that from −1.98 to +0.28 eV, which reaches beyond those 1.5 eV. Within 1.5 eV of the Fermi level it is lowest (0.28) at +1.45 eV.", "The remaining notes are on the crystal's structure and ground state.", "Another structure of this formula, one built by analogy with a form of Ta₆Mo, in space group C2/m, lies 13 meV per atom below the crystal."]}, "run_times": {"this_property": ["Our DFT code, r²SCAN single point with density of states (7 atoms, 13×13×13 k-mesh, 24×24×24 k-mesh for the density of states): 51 s on 16 vCPUs (AMD EPYC)."]}}